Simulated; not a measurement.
{"formula": "BaMg2MnH8", "space_group": "P-3m1", "property": "effective masses", "method": {"name": "r²SCAN without spin–orbit coupling or phonons, as the bare bands' conductivity masses, averaged over each edge's carriers at 300 K", "program": "The DFT code and BoltzTraP2 26.3.1"}, "notes": ["A carrier's mass is the harmonic mean over directions.", "The distance to the next band is the least at one k-point, among the states within 0.1 eV of the edge.", "The masses are averaged over magnetic domains.", "The moments are held in their order, which a real crystal may have lost at 300 K. Another order, even of nearly the same energy, can halve or double a heavy mass.", "Values are capped at 50 mₑ. A heavier mass is only rough, and the interpolation's noise can make it far too light.", "The remaining notes are on the crystal's structure and ground state.", "r²SCAN can choose the wrong magnetic order, or give one to a crystal that really has none."], "caution": "Some of these results are doubtful; see the notes after them.", "values": {"electron_mass_mₑ": 7.4, "electron_masses_by_direction_mₑ": {"in the ab plane": 6.9, "along c": 8.6}, "electron_density_of_states_mass_mₑ": 5.1, "effective_density_of_conduction_states_at_300_K_per_cm3": 2.9e+20, "distance_to_the_next_conduction_band_of_its_spin_eV": 0.49, "hole_mass_mₑ": 8.4, "hole_masses_by_direction_mₑ": {"in the ab plane": 5.7, "along c": "over 50"}, "hole_density_of_states_mass_mₑ": 11, "effective_density_of_valence_states_at_300_K_per_cm3": 8.8e+20, "distance_to_the_next_valence_band_of_its_spin_eV": 0.06}, "structure": {"cell": {"a": 4.636, "c": 6.826}, "sites": [["Ba", "1a", 0, 0, 0], ["Mg", "2d", "1/3", "2/3", 0.3881], ["Mn", "1b", 0, 0, 0.5], ["H", "2d", "1/3", "2/3", 0.108], ["H", "6i", 0.1669, 0.8331, 0.6326]], "relaxed_in": "r²SCAN", "starting_structure": "a calculated one, made by putting other elements into a structure from the Materials Project or the Crystallography Open Database and relaxing it with the learned potential PET-OMat"}, "ground_state": {"method": "r²SCAN", "program": "dft", "energy_above_hull_meV_per_atom": 0, "magnetic_order": "antiferromagnetic"}, "notes_on_the_results": {"notes": ["Holes: 5.66 mₑ in the ab plane and 200 along c, with a harmonic mean of 8.37. Their density-of-states mass, with all bands and valleys, is 10.8 mₑ. At the edge's own wavevector, the next band of its spin lies 0.24 eV lower. Among the states within 0.1 eV of the edge, that vertical distance falls to about 0.06 eV.", "The gap of these bands, 1.13 eV, is well under HSE06's, 2.84, but HSE06 can overstate the gaps of such compounds, so either may be the nearer.", "The magnetic cell is twice as large as the crystal's primitive cell. That folds the bands, so the next band can be the same one, brought from another wavevector.", "The remaining notes are on the crystal's structure and ground state.", "Without a U, the gap in r²SCAN of a compound with moments on an open d shell can be several times too narrow."], "on_the_method": {"known_error": "We have no test on magnets or on bands as narrow as its electrons' and holes', whose masses depend strongly on the functional, and whose real carriers often hop as small polarons."}}, "run_times": {"this_property": ["r²SCAN single point with band energies, 6 runs (24 atoms, 256 k-points, spin-polarised): from 20 s (bands at 1 k-point) to 39 s (bands at 320 k-points) on 16 vCPUs (AMD EPYC), summing to 3.0 min.", "BoltzTraP2, band interpolation and Boltzmann transport (24 atoms, 6 bands, 434 irreducible k-points): 5 s on 4 vCPUs (Intel Xeon).", "Together these used 48 vCPU-minutes."]}}